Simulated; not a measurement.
{"formula": "SrAg2SiSeS3", "space_group": "P1", "property": "large polarons", "method": {"name": "r²SCAN, by Fröhlich's model and Feynman's solution of it, from the band masses, the Born charges and the vibrations at Γ", "program": "dft", "known_error": "In our tests on six simple semiconductors and halides, the electrons' coupling lay within 20% of the value that follows from measurements in five (listed by Devreese, arXiv:cond-mat/0004497) and was half of it in CuCl (whose measured phonon we took from memory), and holes, edges of d or f bands and compounds of Pb, Bi or Po weren't tested."}, "notes": ["Spin–orbit coupling is left out. Where an edge is made of the levels of Se, other than s levels, it can change that carrier's mass severalfold, and the other values change with the mass.", "Masses are in electron masses, at the polar phonons' energy from each band edge, and α is the Fröhlich coupling. The model leaves out short-range forces, which can trap a carrier whatever its α.", "Here k is in the reciprocal vectors of the cell that is given.", "The remaining notes are on the crystal's structure and ground state.", "r²SCAN puts Cu's and Ag's filled d levels too high, so such a compound's gap is typically 0.6 to 1.1 eV too narrow, and can close."], "caution": "Some of these results are doubtful; see the notes after them.", "values": {"electron_frohlich_coupling": 1.25, "electron_polaron_binding_meV": 28, "electron_polaron_mass_m_e": 0.34, "hole_frohlich_coupling": 1.54, "hole_polaron_binding_meV": 35, "hole_polaron_mass_m_e": 0.55, "mean_longitudinal_polar_phonon_meV": 22}, "structure": {"cell": {"a": 6.167, "b": 6.19, "c": 6.189, "alpha": 111.87, "beta": 102.84, "gamma": 112.93}, "sites": [["Ag", "1a", 0, 0, 0], ["Ag", "1a", 0.4114, -0.0004, 0.3831], ["Sr", "1a", 0.2029, 0.5058, 0.6864], ["Si", "1a", 0.688, 0.4887, 0.1705], ["Se", "1a", 0.0402, 0.8768, 0.5289], ["S", "1a", 0.352, 0.493, 0.2], ["S", "1a", 0.6769, 0.1353, 0.1571], ["S", "1a", 0.7204, 0.4972, 0.838]], "relaxed_in": "r²SCAN", "starting_structure": "a calculated one from the Open Quantum Materials Database"}, "ground_state": {"method": "r²SCAN", "program": "dft", "energy_above_hull_meV_per_atom": 16, "magnetic_order": "none"}, "notes_on_the_results": {"notes": ["ε∞ is 5.96 and ε₀ is 13.0, and 1/ε∞ − 1/ε₀, as a mean over directions, is 0.0904. The longitudinal polar modes that screen most lie between 11 and 65 meV. One mean stands for them only roughly.", "Electrons, at Γ: the conductivity mass is 0.27, and α uses ⟨√m⟩² = 0.28. Summed over the polar modes, α is 1.25, and with a mean phonon of 22 meV the length √(ħ/2mω) is 25.1 Å. The polaron is bound by 27.8 meV, and its mass is 0.34.", "Holes, at the zone-boundary point k = (0.5, −0.5, 0.5): the conductivity mass is 0.41, and α uses ⟨√m⟩² = 0.43. Summed over the polar modes, α is 1.54, and with a mean phonon of 22 meV the length √(ħ/2mω) is 20.2 Å. The polaron is bound by 34.7 meV, and its mass is 0.55.", "With so narrow a calculated gap, ε∞ and a light band's mass can be far off, and the polarons' values with them."]}, "run_times": {"this_property": ["r²SCAN DFPT Γ-point phonons, permittivity and Born charges with their ground state (8 atoms, 5×5×5 k-mesh, further k-points of its own for the field's response): 3.2 min on 16 vCPUs (Intel Xeon).", "r²SCAN single point with band energies, 2 runs (8 atoms, 4×4×4 k-mesh, bands at 189 k-points): 15 to 21 s each on 16 vCPUs (Intel Xeon).", "Together these used 61 vCPU-minutes."]}}